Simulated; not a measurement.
{"formula": "KMgBi", "space_group": "P4/nmm", "property": "lattice thermal conductivity", "of": {"temperature_K": 300}, "method": {"name": "the phonons' Boltzmann equation with three-phonon, four-phonon and isotope scattering, and wave-like tunnelling between branches, on forces from r²SCAN+rVV10", "program": "The DFT code, phono3py 4.13 and FourPhonon 1.3, with our own scripts for the force constants", "known_error": "In our test of r²SCAN near 300 K on 44 crystals that are bonded in three dimensions, it lay typically 13% above single crystals' measured values and 50% above polycrystals', and one in ten was off by a factor of 2."}, "notes": ["The crystal is taken as perfectly ordered, and any mixing of its elements on one kind of site, as in a solid solution, would usually lower the conductivity, and greatly if their masses differ widely.", "The conductivity is a mean over directions, for the perfect lattice as it is at 0 K, whether or not that survives to this temperature.", "The force constants were fitted to the forces in 108 randomly displaced supercells, with Born charges found by perturbation theory with r²SCAN.", "The strongest bonds set the cubic forces' share, which says little of a loosely held atom.", "The carriers' medians are weighted by the heat that each mode carries, and that of the free path needn't be the product of the other two. These medians follow whichever modes still carry the heat, so more scattering can raise them.", "The carriers' speed along a direction is only its part that way, and the figures that name no direction are of the mean.", "Branches are counted from the lowest at each wavevector.", "The phonons' mesh has 2,025 wavevectors, and a listed mode's share of the heat is that of all its equivalent wavevectors together. The modes nearest Γ also stand for the longer waves that the mesh misses, so their shares, and those of the lowest frequencies, depend on the mesh.", "Tunnelling between branches is in the conductivity, and is left out of the shares of the heat and of the medians.", "The grains' walls are taken to scatter every phonon. The values by axis within one grain include tunnelling.", "Wavevectors q are in the reciprocal axes of the conventional cell.", "The vibrations are calculated without spin–orbit coupling, which can shift them with such heavy atoms.", "The remaining notes are on the crystal's structure and ground state.", "The ground state's two gaps alone don't show whether spin–orbit coupling has inverted the bands.", "Without spin–orbit coupling, the gap in r²SCAN+rVV10 of a compound of Pb, Bi or Po can be far wider than the real one, as it is in PbTe and Bi₂Te₃.", "With spin–orbit coupling a gap in r²SCAN+rVV10 is usually too narrow, unless the bands are inverted, so it needn't be nearer the real one than the gap without."], "structure": {"origin_choice": 2, "cell": {"a": 4.871, "c": 8.343}, "sites": [["K", "2c", 0.25, 0.25, 0.3505], ["Mg", "2a", 0.75, 0.25, 0], ["Bi", "2c", 0.25, 0.25, 0.7933]], "relaxed_in": "r²SCAN+rVV10", "starting_structure": "a calculated one from the Materials Project"}, "values": {"conductivity_W_per_m_K": 3.2, "conductivity_by_axis_W_per_m_K": {"a": 4.1, "b": 4.1, "c": 1.3}, "isotopically_pure_conductivity_W_per_m_K": 3.2, "conductivity_in_100_nm_grains_W_per_m_K": 2.1, "conductivity_by_axis_within_one_100_nm_grain_W_per_m_K": {"a": 2.8, "b": 2.8, "c": 0.78}, "frequency_below_which_heat_is_carried_in_100_nm_grains_cm-1": {"50%": 44, "90%": 116}, "percent_of_heat_by_the_lowest_three_branches_in_100_nm_grains": 75, "lattice_thermal_diffusivity_mm2_per_s": 2.7, "isochoric_heat_capacity_MJ_per_m3_K": 1.21, "heat_carriers": {"median_free_path_nm": 38, "median_speed_km_per_s": 1.6, "median_lifetime_ps": 22, "percent_of_heat_capacity_that_carries_half_the_heat": 2.3}, "heat_carriers_along_the_best_direction": {"median_speed_km_per_s": 1.2, "median_lifetime_ps": 21, "percent_of_heat_capacity_that_carries_half_the_heat": 1.6}, "heat_carriers_along_the_worst_direction": {"median_speed_km_per_s": 1.1, "median_lifetime_ps": 31, "percent_of_heat_capacity_that_carries_half_the_heat": 0.38}, "frequency_below_which_heat_is_carried_cm-1": {"50%": 36, "90%": 77}, "percent_of_heat_by_frequency_cm-1": {"0 to 20": 22, "20 to 40": 35, "40 to 60": 25, "60 to 80": 8, "80 to 100": 1, "100 to 120": 2, "120 to 140": 0, "140 to 160": 0, "160 to 180": 1, "180 to 200": 2, "over 200": 3}, "percent_of_heat_by_branch": {"1": 26, "2": 28, "3": 28, "4": 3, "5": 4, "6": 2, "7 to 18": 9}, "modes_that_carry_the_most_heat": [{"branch": 3, "at": "q = (1/15, 0, 0)", "equivalent_wavevectors": 4, "frequency_cm-1": 16, "speed_km_per_s": 3.3, "lifetime_ps": 170, "percent_of_heat": 4.7}, {"branch": 3, "at": "q = (1/15, 0, 1/9)", "equivalent_wavevectors": 8, "frequency_cm-1": 18, "speed_km_per_s": 2.9, "lifetime_ps": 81, "percent_of_heat": 2.8}, {"branch": 3, "at": "q = (2/15, 1/15, 1/9)", "equivalent_wavevectors": 16, "frequency_cm-1": 34, "speed_km_per_s": 2.7, "lifetime_ps": 39, "percent_of_heat": 1.8}, {"branch": 1, "at": "q = (1/15, 0, 0)", "equivalent_wavevectors": 4, "frequency_cm-1": 6, "speed_km_per_s": 1.5, "lifetime_ps": 330, "percent_of_heat": 1.8}, {"branch": 2, "at": "q = (1/15, 1/15, 1/9)", "equivalent_wavevectors": 8, "frequency_cm-1": 16, "speed_km_per_s": 2.1, "lifetime_ps": 94, "percent_of_heat": 1.5}, {"branch": 2, "at": "q = (1/15, 1/15, 0)", "equivalent_wavevectors": 4, "frequency_cm-1": 15, "speed_km_per_s": 2.2, "lifetime_ps": 140, "percent_of_heat": 1.4}, {"branch": 3, "at": "q = (2/15, 0, 1/9)", "equivalent_wavevectors": 8, "frequency_cm-1": 31, "speed_km_per_s": 2.9, "lifetime_ps": 52, "percent_of_heat": 1.4}, {"branch": 3, "at": "q = (2/15, 1/15, 0)", "equivalent_wavevectors": 8, "frequency_cm-1": 33, "speed_km_per_s": 2.9, "lifetime_ps": 47, "percent_of_heat": 1.3}], "heat_capacity_weighted_anharmonic_linewidth_percent_of_frequency": 1.5, "cubic_forces_at_classical_thermal_displacements_percent_of_harmonic": 21, "four_phonon_percent_of_heat_carrying_phonons_scattering": 9, "tunnelling_percent_of_conductivity": 1}, "measured": ["The measured thermal conductivity of the lattice is 0.929 W/(m K), along c, at 300 K, by the heater-and-sink method, on a single crystal (Ochs et al., Advanced Materials, 2024).", "The measured thermal conductivity of the lattice is 3.4 W/(m K), in the basal plane, at 300 K, by the heater-and-sink method, on a single crystal (Ochs et al., Advanced Materials, 2024).", "Defects scatter too, so a real sample's value tends to lie below a perfect crystal's."], "ground_state": {"method": "r²SCAN+rVV10", "program": "dft", "energy_above_hull_meV_per_atom": 0, "magnetic_order": "none"}, "notes_on_the_results": {"notes": ["The conductivity would be 11% higher without four-phonon scattering, and 1% lower in the relaxation-time approximation.", "Our own correction for the longest sound waves, which phono3py's mesh samples poorly, gives 8% of the conductivity.", "By the fitted force constants, the lowest optical mode at Γ is 58 cm⁻¹, moving the atoms mostly perpendicular to c, with 90% of its kinetic energy on Bi; and the lowest mode of the waves that double the cell, at Z, is 20 cm⁻¹, moving the atoms mostly perpendicular to c, with 82% of its kinetic energy on Bi. Under 40 cm⁻¹ the fit can be off by tens of cm⁻¹, and can hide a weak instability. A mode can be low because its atoms are heavy, so these shares needn't show which atom is held most loosely.", "A separate calculation of its harmonic spectrum, by frozen waves, found no imaginary mode at its own wavevectors."]}, "run_times": {"this_property": ["Drawing of randomly displaced supercells: 1 s on 4 vCPUs (AMD EPYC).", "r²SCAN+rVV10 single point, 64 runs: from 7 s (30 atoms, 2×2×2 k-mesh) to 23 s (30 atoms, 3×3×3 k-mesh) on 16 vCPUs, summing to 11 min.", "r²SCAN+rVV10 single point, 48 runs: from 14 s (18 atoms, 12 k-points) to 22 s (24 atoms, 8 k-points) on 4 vCPUs (AMD EPYC), summing to 14 min.", "r²SCAN DFPT permittivity and Born charges with their ground state (6 atoms, 128 k-points, 432-point k-mesh for the density and further k-points of its own for the field's response): 66 s on 16 vCPUs (AMD EPYC).", "phono3py and FourPhonon, phonon Boltzmann transport with three-phonon scattering and randomly sampled four-phonon processes, after a fit of force constants to given forces (6 atoms, 2,025 three-phonon q-points): 3.1 min on 16 vCPUs (Intel Xeon).", "Together these used 5.0 vCPU-hours."]}}